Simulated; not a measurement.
{"formula": "CoGa2S4", "space_group": "I-42m", "property": "magnetic ground state among collinear orders", "method": {"name": "r²SCAN", "program": "dft", "known_error": "On insulators without a U in our tests, it told rightly whether a magnet has a net moment or is an antiferromagnet in 124 of 135, missed measured ordered moments by 0.4 μB on average, and gave an order to 9 of 22 that really have none. Its competing phases and elements may have used any of our builds. Put on one zero, their energies agreed within 0.13 meV per atom in nine of ten, but about one magnetic run in fifty ended in another state."}, "notes": ["The moments are spins alone, and a site's is that within a sphere whose radius is about 0.4 of its atom's shortest bond."], "caution": "Some of these results are doubtful; see the notes after them.", "structure": {"cell": {"a": 5.18, "c": 10.723}, "sites": [["Co", "2a", 0, 0, 0], ["Ga", "4d", 0, 0.5, 0.25], ["S", "8i", 0.2438, 0.2438, 0.3787]], "relaxed_in": "r²SCAN", "starting_structure": "a calculated one from the Alexandria database"}, "values": {"magnetic_order": "antiferromagnetic", "kind_of_order_is_decided_in_this_method": true, "net_moment_μB_per_formula_unit": 0.0, "site_moments_μB": {"Co": [2.32, -2.32], "S": [0.06, -0.06]}, "list_of_orders": [{"order": "the ground state's order (spins opposed in half of the Co–Co pairs at 5.18 Å and half at 6.49 Å)", "energy_meV_per_magnetic_atom": -11.5}, {"order": "spins opposed in all of the Co–Co pairs at 5.18 Å and half at 6.49 Å", "energy_meV_per_magnetic_atom": -4.9}, {"order": "spins opposed in none of the Co–Co pairs at 5.18 Å and all at 6.49 Å", "energy_meV_per_magnetic_atom": -3.7}, {"order": "parallel spins", "energy_meV_per_magnetic_atom": 0}]}, "ground_state": {"method": "r²SCAN", "program": "dft", "energy_above_hull_meV_per_atom": 6}, "notes_on_the_results": {"notes": ["By their coarse meshes of k-points, the list's energies can be several meV off.", "The crystal lies 6 meV per atom above another structure of this formula, one from the Materials Project in space group I-4.", "Spins are opposed in half of the Co–Co pairs at 5.18 Å and in half at 6.49 Å. The spins form alternating (101) layers, 4.7 Å apart.", "This is the lowest state found from five collinear starts. The list's distances and energies, per Co, are from rougher runs with fewer k-points, on the structure relaxed from parallel spins. With the full k-points, and relaxed only where that promised a gain, this state lies 11.1 meV per Co below parallel spins. Relaxing this order promised next to no gain, so its structure is the one to which the parallel start relaxed. The list leaves out the state without moments, which lies at +1871.", "Without a U, the gap in r²SCAN of a compound with moments on an open d shell can be several times too narrow."]}}